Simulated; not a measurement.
{"formula": "PbSnI4", "space_group": "C2/m", "property": "spin–orbit splittings at the band edges", "method": {"name": "r²SCAN with spin–orbit coupling", "program": "dft", "known_error": "In our tests on 11 semiconductors with no atom heavier than tellurium, r²SCAN's split-off energies were typically 5% under the measured ones (in Carrier and Wei, arXiv:cond-mat/0403409), while its gaps are usually too narrow, and its spin splittings have had only one test against measurement (Sakano et al., arXiv:1205.3005)."}, "notes": ["The bands, and so the gap, were made self-consistent with spin–orbit coupling, with no atom moved.", "The crystal has an inversion, which with time reversal keeps every level twofold, so no band's spins are split.", "Coordinates of k are in the reciprocal axes of the conventional cell.", "The remaining notes are on the crystal's structure and ground state.", "Without spin–orbit coupling, the gap in r²SCAN+rVV10 of a halide of Tl or Pb is typically about 10% too narrow.", "With spin–orbit coupling a gap in r²SCAN+rVV10 is usually too narrow, so it needn't be nearer the real one than the gap without."], "values": {"r²SCAN_gap_without_the_coupling_eV": 2.23, "r²SCAN_gap_with_the_coupling_eV": 1.68, "valence_top_at": "zone-boundary point k = (1, 0, 0)", "conduction_bottom_at": "zone-boundary point k = (1, 0, 0)", "valence_spin_splitting_meV": 0, "valence_spin_splitting_coefficient_α_eV_Å": 0, "conduction_spin_splitting_meV": 0, "conduction_spin_splitting_coefficient_α_eV_Å": 0}, "structure": {"cell": {"a": 16.118, "b": 4.516, "c": 7.825, "beta": 119.05}, "sites": [["Pb", "2a", 0, 0, 0], ["Sn", "2d", 0, 0.5, 0.5], ["I", "4i", 0.1324, 0, 0.4701], ["I", "4i", 0.3667, 0, 0.0378]], "relaxed_in": "r²SCAN+rVV10", "starting_structure": "a calculated one from the Alexandria database"}, "ground_state": {"method": "r²SCAN+rVV10", "program": "dft", "energy_above_hull_meV_per_atom": 0, "magnetic_order": "none"}, "notes_on_the_results": {"notes": ["Without the coupling, the conduction edge at the zone-boundary point k = (1, 0, 0) has three levels within 788 meV. With it, the second pair of levels there lies 767 meV higher than the first, and the third 1.18 eV higher. The closest fit to one threefold level has a split-off energy of 751 meV. That doesn't count as a value, since levels so far apart may be unrelated, and fit by chance.", "Without the coupling, the valence edge isn't a threefold level that lies clear of the other bands, so it gets no split-off energy."]}, "run_times": {"this_property": ["r²SCAN single point, 2 runs (6 atoms): 8 s (45 k-points) and 17 s (160 k-points) on 4 vCPUs (Intel Xeon).", "r²SCAN single point with band energies, 2 runs (6 atoms, 45 k-points): 14 s (bands at 49 k-points) and 37 s (bands at 104 k-points) on 4 vCPUs (Intel Xeon).", "r²SCAN+SOC single point with band energies (6 atoms, 45 k-points, with a search for the band edges over many further k-points): 9 s on 16 vCPUs (AMD EPYC).", "Together these used 7.5 vCPU-minutes."]}}